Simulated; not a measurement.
{"series": "Core levels of the products of the adsorption of fluorinating gases on bare GaN(10-10)", "what_changes": "the gas", "about": "These values are gathered from the members' own records, and the series may have further members that aren't given here. A pair of members is compared in the methods that have both. The methods disagree on it if two put it in opposite orders, each by more than any stated margin, and it's otherwise too close to tell if one is within that margin. Signs are counted likewise. A percentage is null where the mean size is within the margin. Agreement between methods doesn't show that they're right.", "quantities": [{"quantity": "F 1s binding energy from the clean face's vacuum level, in eV", "methods_and_checks": ["Plane-wave PAW DFT in VASP 6.6.1, as the difference of total energies with and without a core hole, corrected on a surface for the hole's periodic images. Each functional takes the same structure, which r²SCAN+rVV10 in our DFT code relaxed, mostly from a learned potential's proposal. Each element's binding energies are tied to one measured line, so the functionals' agreement on their size shows little, and it's their changes between members that test them. The runs have a frozen core, and on our test molecules r²SCAN's 2p shifts of Al, Si, P and S were on average 6 to 7% larger than all-electron PySCF's, by up to 0.6 eV, and some metals' were off by as large a share or more. A small shift whose initial- and final-state parts nearly cancel can be off by a larger one. A member with unlike atoms of an element gives the sort that its note names. Unless the quantity names an element, that atom can be of another element from one member to the next, as the one that binds comes first. Outside metals each face has its own zero, its vacuum level, so a change of binding energy between faces includes that of their potentials, and spectra wouldn't show it as it stands. Members can differ in their site and coverage, and their own records have the known errors."], "members": [{"member": "HF", "note": "1s of F, bonded to Ga of the surface; its sort is unchecked against measurements", "r²SCAN": 688.67, "HSE06": 688.57, "PBEsol": 688.75}, {"member": "NF3", "note": "1s of F, bonded to 2 Ga of the surface; its sort is unchecked against measurements", "r²SCAN": 690.55, "HSE06": 690.4, "PBEsol": 690.5}, {"member": "SF6", "note": "1s of F, bonded to N of the surface; its own record has a doubt; its sort is unchecked against measurements. Its energy was slow to settle, probably as electrons drifted into a level that the hole pulls down, so every functional's value may include some or all of that transfer.", "r²SCAN": 690.6, "HSE06": 690.63, "PBEsol": 690.66}], "agreement": {"margin": 0.1, "all methods": {"on_each_member's_sign": {"agree": 3, "disagree": 0}, "on_each_pair's_order": {"agree": 2, "disagree": 0, "too_close_to_tell": 1}}, "HSE06 against r²SCAN": {"on_each_member's_sign": {"agree": 3, "disagree": 0}, "on_each_pair's_order": {"agree": 2, "disagree": 0, "too_close_to_tell": 1}, "mean_difference": -0.0733, "mean_absolute_difference_as_percent_of_the_mean_size": 0.0, "mean_absolute_difference_in_changes_between_members_as_percent_of_their_mean_size": 9.3}, "PBEsol against r²SCAN": {"on_each_member's_sign": {"agree": 3, "disagree": 0}, "on_each_pair's_order": {"agree": 2, "disagree": 0, "too_close_to_tell": 1}, "mean_difference": 0.03, "mean_absolute_difference_as_percent_of_the_mean_size": 0.0, "mean_absolute_difference_in_changes_between_members_as_percent_of_their_mean_size": 6.7}}}, {"quantity": "shift of the named atom's line from the free molecule's, in eV", "methods_and_checks": ["Plane-wave PAW DFT in VASP 6.6.1, as the difference of total energies with and without a core hole, corrected on a surface for the hole's periodic images. Each functional takes the same structure, which r²SCAN+rVV10 in our DFT code relaxed, mostly from a learned potential's proposal. Each element's binding energies are tied to one measured line, so the functionals' agreement on their size shows little, and it's their changes between members that test them. The runs have a frozen core, and on our test molecules r²SCAN's 2p shifts of Al, Si, P and S were on average 6 to 7% larger than all-electron PySCF's, by up to 0.6 eV, and some metals' were off by as large a share or more. A small shift whose initial- and final-state parts nearly cancel can be off by a larger one. A member with unlike atoms of an element gives the sort that its note names. Unless the quantity names an element, that atom can be of another element from one member to the next, as the one that binds comes first. Outside metals each face has its own zero, its vacuum level, so a change of binding energy between faces includes that of their potentials, and spectra wouldn't show it as it stands. Members can differ in their site and coverage, and their own records have the known errors."], "members": [{"member": "HF", "note": "1s of F, bonded to Ga of the surface; counted from free HF's F bonded to H; its sort is unchecked against measurements", "r²SCAN": -5.64, "HSE06": -5.74, "PBEsol": -5.56}, {"member": "NF3", "note": "1s of F, bonded to 2 Ga of the surface; counted from free NF3's F bonded to N; its sort is unchecked against measurements", "r²SCAN": -4.24, "HSE06": -4.45, "PBEsol": -4.27}, {"member": "SF6", "note": "2p3/2 of S in F3S, bonded to 3 F, and to N of the surface; counted from free SF6's S bonded to 6 F; its own record has a doubt; its sort is unchecked against measurements. Its energy was slow to settle, probably as electrons drifted into a level that the hole pulls down, so every functional's value may include some or all of that transfer.", "r²SCAN": -7.03, "HSE06": -6.75, "PBEsol": -6.8}], "agreement": {"margin": 0.1, "all methods": {"on_each_member's_sign": {"agree": 3, "disagree": 0}, "on_each_pair's_order": {"agree": 3, "disagree": 0}}, "HSE06 against r²SCAN": {"on_each_member's_sign": {"agree": 3, "disagree": 0}, "on_each_pair's_order": {"agree": 3, "disagree": 0}, "mean_difference": -0.01, "mean_absolute_difference_as_percent_of_the_mean_size": 3.5, "mean_absolute_difference_in_changes_between_members_as_percent_of_their_mean_size": 17.6}, "PBEsol against r²SCAN": {"on_each_member's_sign": {"agree": 3, "disagree": 0}, "on_each_pair's_order": {"agree": 3, "disagree": 0}, "mean_difference": 0.0933, "mean_absolute_difference_as_percent_of_the_mean_size": 2.0, "mean_absolute_difference_in_changes_between_members_as_percent_of_their_mean_size": 9.3}}}, {"quantity": "shift from the substrate's own line, of a surface atom that the species has changed, in eV", "methods_and_checks": ["Plane-wave PAW DFT in VASP 6.6.1, as the difference of total energies with and without a core hole, corrected on a surface for the hole's periodic images. Each functional takes the same structure, which r²SCAN+rVV10 in our DFT code relaxed, mostly from a learned potential's proposal. Each element's binding energies are tied to one measured line, so the functionals' agreement on their size shows little, and it's their changes between members that test them. The runs have a frozen core, and on our test molecules r²SCAN's 2p shifts of Al, Si, P and S were on average 6 to 7% larger than all-electron PySCF's, by up to 0.6 eV, and some metals' were off by as large a share or more. A small shift whose initial- and final-state parts nearly cancel can be off by a larger one. A member with unlike atoms of an element gives the sort that its note names. Unless the quantity names an element, that atom can be of another element from one member to the next, as the one that binds comes first. Outside metals each face has its own zero, its vacuum level, so a change of binding energy between faces includes that of their potentials, and spectra wouldn't show it as it stands. Members can differ in their site and coverage, and their own records have the known errors."], "members": [{"member": "HF", "note": "2p3/2 of surface Ga bonded to 3 N, and to F of the species; its sort is unchecked against measurements", "r²SCAN": 0.4, "HSE06": 0.45, "PBEsol": 0.36}, {"member": "NF3", "note": "2p3/2 of surface Ga bonded to 3 N, and to F of the species; the mean of 1 at -0.25 and 3 at 0.83 in r²SCAN; its sort is unchecked against measurements", "r²SCAN": 0.56, "HSE06": 0.63, "PBEsol": 0.51}, {"member": "SF6", "note": "2p3/2 of surface Ga bonded to 3 N, and to F of the species; its sort is unchecked against measurements", "r²SCAN": 0.43, "HSE06": 0.5, "PBEsol": 0.39}], "agreement": {"margin": 0.1, "all methods": {"on_each_member's_sign": {"agree": 3, "disagree": 0}, "on_each_pair's_order": {"agree": 2, "disagree": 0, "too_close_to_tell": 1}}, "HSE06 against r²SCAN": {"on_each_member's_sign": {"agree": 3, "disagree": 0}, "on_each_pair's_order": {"agree": 2, "disagree": 0, "too_close_to_tell": 1}, "mean_difference": 0.0633, "mean_absolute_difference_as_percent_of_the_mean_size": 13.7, "mean_absolute_difference_in_changes_between_members_as_percent_of_their_mean_size": 12.5}, "PBEsol against r²SCAN": {"on_each_member's_sign": {"agree": 3, "disagree": 0}, "on_each_pair's_order": {"agree": 2, "disagree": 0, "too_close_to_tell": 1}, "mean_difference": -0.0433, "mean_absolute_difference_as_percent_of_the_mean_size": 9.4, "mean_absolute_difference_in_changes_between_members_as_percent_of_their_mean_size": 6.3}}}]}